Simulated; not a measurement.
{"formula": "RuP4", "space_group": "P-1", "property": "relaxed structure and ground state", "method": {"name": "r²SCAN0", "program": "dft", "in_general": "The crystal is relaxed with density functional theory in a plane-wave PAW code, using r²SCAN0, a hybrid of r²SCAN with a quarter of exact exchange, with spin. DFT starts from a learned potential's guess (PET-MAD or PET-OMat) where that lies near the starting structure, and from the starting structure too where the guess goes far. A few collinear magnetic orders are tried wherever a moment survives, and the relaxation keeps the starting symmetry unless such an order lowers it. All this is at 0 K, for perfectly ordered crystals, without zero-point energy, spin–orbit coupling, a Hubbard U or long-range dispersion forces. Here r²SCAN relaxes each crystal first and searches its magnetic orders. r²SCAN0 then relaxes it again on a coarser k-mesh, and its energy is corrected to the usual mesh by the change that r²SCAN shows between the two. In HSE06, where we tested it, that leaves an error of about 2 meV per atom in an insulator, and up to 20 in a metal. Where both functionals give a crystal no moments and a gap of over 0.15 eV, and r²SCAN shows that the coarser mesh displaces its structure, that is corrected in the same way.", "caveats": ["Here k is in the reciprocal axes of the conventional cell. r²SCAN0 is meant for wide gaps. In our tests, those that it put under 5 eV were 0.8 eV too wide on average."]}, "structure": {"cell": {"a": 4.7, "b": 7.126, "c": 7.495, "alpha": 111.12, "beta": 90.38, "gamma": 100.45}, "sites": [["Ru", "1a", 0, 0, 0], ["Ru", "2i", 0.0585, 0.6265, 0.329], ["P", "2i", 0.1793, 0.1612, 0.7852], ["P", "2i", 0.206, 0.7039, 0.8751], ["P", "2i", 0.2731, 0.4279, 0.4511], ["P", "2i", 0.3419, 0.9142, 0.5631], ["P", "2i", 0.3918, 0.1696, 0.2324], ["P", "2i", 0.4026, 0.6316, 0.0982]], "relaxed_in": "r²SCAN0", "starting_structure": "a measured one from the Crystallography Open Database", "before_relaxation": {"space_group": "P-1", "cell": {"a": 4.713, "b": 7.145, "c": 7.519, "alpha": 111.08, "beta": 90.35, "gamma": 100.48}, "sites": [["Ru", "1a", 0, 0, 0], ["Ru", "2i", 0.0583, 0.6206, 0.3286], ["P", "2i", 0.178, 0.1622, 0.7852], ["P", "2i", 0.2048, 0.7039, 0.8751], ["P", "2i", 0.2729, 0.4271, 0.4511], ["P", "2i", 0.3405, 0.9144, 0.563], ["P", "2i", 0.3914, 0.1679, 0.2315], ["P", "2i", 0.4021, 0.6317, 0.099]]}}, "values": {"volume_Å3_per_atom": 15.31, "density_g_per_cm3": 4.88, "formation_energy_eV_per_atom": -0.67, "band_gap_eV": 2.78, "least_direct_gap_eV": 3.0, "magnetic_order": "none"}, "measured": ["Measured at an unlisted temperature: a = 4.713 Å, b = 7.145 Å, c = 7.519 Å, α = 111.08°, β = 90.35° and γ = 100.48° (Braun and Jeitschko, Zeitschrift für anorganische und allgemeine Chemie 445, 157, 1978; COD 1534314). The relaxed volume is 0.9% smaller. In the measured cell, the relaxed fractional coordinates put every atom within 0.05 Å of its measured place."], "notes_on_the_results": {"notes": ["Relaxed RuP₄: space group P-1, 15 atoms in the primitive cell, 15.31 Å³ per atom, 4.88 g/cm³", "Neighbours: Ru1 and Ru2 have 6 P at 2.30 to 2.41 Å [RuP₆ octahedron, angles 78 to 99°]. P1, P2 and P3 have 2 P at 2.14 to 2.23 Å and 2 Ru at 2.30 to 2.41 Å. P4, P5 and P6 have 3 P at 2.14 to 2.28 Å and 1 Ru at 2.33 to 2.38 Å. The shortest Ru–Ru distance is 3.62 Å.", "Formation energy: −0.670 eV per atom, from hcp Ru (space group P6_3/mmc) and black P (space group Cmce; measured enthalpies usually start from red P or else from white P, which lies higher).", "Magnetism: no moments.", "r²SCAN had relaxed the crystal to 15.61 Å³ per atom.", "Band gap (r²SCAN0): 2.78 eV, indirect, from a point near k = (−0.25, 0.38, 0.25) to a point near k = (−0.19, 0.06, 0.37). At their nearest, the two edges' k-points lie 0.28 Å⁻¹ apart. The least direct gap is 3.00 eV, at a point near k = (−0.22, 0.31, 0.22). On this structure r²SCAN's gap is 1.35 eV, and its least direct gap is 1.54 eV. Here k is in the reciprocal axes of the conventional cell. r²SCAN0 is meant for wide gaps. In our tests, those that it put under 5 eV were 0.8 eV too wide on average."]}, "run_times": {"this_calculation": ["r²SCAN single point, 3 runs (15 atoms): from 6 s (180 k-points) to 15 s (288 k-points) on 16 vCPUs, summing to 30 s.", "r²SCAN single point (15 atoms, 36 k-points): 6 s on 4 vCPUs (AMD EPYC).", "r²SCAN relaxation (15 atoms, 45 k-points, 6 steps): 5 s on 16 vCPUs (AMD EPYC).", "r²SCAN0 relaxation (15 atoms, 36 k-points, 6 steps): 88 s on 16 vCPUs (Intel Xeon).", "r²SCAN single point with band energies, 2 runs (15 atoms, 45 k-points): 7 s (bands at 84 k-points) and 12 s (bands at 186 k-points) on 16 vCPUs.", "r²SCAN single point with band energies (15 atoms, 45 k-points, bands at 30 k-points): 9 s on 4 vCPUs (AMD EPYC).", "r²SCAN0 single point with band energies (15 atoms, 72 k-points, bands at 10 k-points): 64 s on 16 vCPUs (Intel Xeon).", "Together these used 56 vCPU-minutes."]}}